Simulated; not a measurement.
{"formula": "MgIrAl", "space_group": "P-62m", "property": "Bader charges", "method": {"name": "r²SCAN, with Bader's analysis of the density", "program": "our DFT code", "known_error": "In our tests on over 100 crystals, our DFT code's and VASP's mean charges of an element differed by 0.01 e in the median, and by about 0.3 e at most, in perchlorates, where our DFT code's match a calculation with all the electrons."}, "notes": ["Sites are numbered by element in the order of the structure's list, and are given only where an element's atoms differ by 0.05 e or more.", "A Bader charge is not an oxidation state: in a salt it's usually smaller, and in an alloy it also counts how the atoms share the space.", "Our own script averages the atoms' charges, and gives any maximum of the density on a bond between two like atoms of a non-metal or metalloid to those atoms.", "Electrons between the atoms, as in an electride, count as an atom's unless the density has a maximum there.", "The values leave out spin–orbit coupling."], "values": {"mean_charges_e": {"Mg": 1.61, "Ir": -3.48, "Al": 1.87}, "charges_of_unlike_sites_e": {"Ir1": -3.89, "Ir2": -3.28}, "mean_basin_volumes_Å3": {"Mg": 5.7, "Ir": 36.2, "Al": 6.8}}, "structure": {"cell": {"a": 6.452, "c": 4.054}, "sites": [["Mg", "3f", 0.4224, 0, 0], ["Ir", "1a", 0, 0, 0], ["Ir", "2d", "1/3", "2/3", 0.5], ["Al", "3g", 0.7517, 0, 0.5]], "relaxed_in": "r²SCAN", "starting_structure": "a calculated one from the Alexandria database"}, "ground_state": {"method": "r²SCAN", "program": "our DFT code", "energy_above_hull_meV_per_atom": 110, "magnetic_order": "none"}, "run_times": {"this_property": ["Our DFT code, r²SCAN single point with Bader charges (9 atoms, 768 k-points): 44 s on 4 vCPUs (Intel Xeon)."]}}